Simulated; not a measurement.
{"formula": "Ba6Ru3O14", "space_group": "P3", "property": "piezoelectric response", "method": {"name": "PBEsol+U (U = 3.5 eV on Ru), from the Berry phases and stresses of strained cells, the Born charges and the vibrations at Γ, at 0 K, in its magnetic order and averaged over that order's domains", "program": "dft", "known_error": "In our tests of r²SCAN on three crystals like wurtzite, d₃₃ was 2 to 20% from the measured one, and a soft crystal's coefficients, or those whose electrons' and atoms' parts largely cancel, can be much further off; none of those tests was on a magnet or was in PBEsol+U."}, "notes": ["Those differ slightly, which adds to the error of any difference between the runs, and can by itself fail a check.", "The coefficients are the independent ones of one structural domain, in Voigt's notation, with x along a and y in the plane of a and b. e is for a held strain, and d for a free crystal.", "HSE06, or a U, can also open a gap in a crystal that is really a metal, and an insulator's response then doesn't apply to it.", "The remaining notes are on the crystal's structure and ground state.", "Without a U, r²SCAN can turn an insulating oxide or halide with moments into a metal.", "r²SCAN can give a metal moments that are too large, or that the real one lacks, and can choose the wrong order."], "caution": "Some of these results are doubtful; see the notes after them.", "structure": {"cell": {"a": 9.549, "c": 5.228}, "sites": [["Ba", "3d", 0.0096, 0.4399, 0], ["Ba", "3d", 0.3122, 0.2261, 0.465], ["Ru", "1a", 0, 0, 0.0238], ["Ru", "1b", "1/3", "2/3", 0.5598], ["Ru", "1c", "2/3", "1/3", 0.7047], ["O", "1a", 0, 0, 0.6836], ["O", "1b", "1/3", "2/3", 0.2195], ["O", "3d", 0.0549, 0.1949, 0.1644], ["O", "3d", 0.1997, 0.7297, 0.6879], ["O", "3d", 0.4681, 0.2713, 0.9133], ["O", "3d", 0.5276, 0.1348, 0.5017]], "relaxed_in": "r²SCAN", "starting_structure": "a calculated one from the Alexandria database"}, "values": {"largest_longitudinal_e_C_per_m2": null, "largest_longitudinal_d_pC_per_N": null, "largest_shear_d_pC_per_N": null, "size_of_hydrostatic_d_pC_per_N": null, "largest_longitudinal_g_mV_m_per_N": null, "largest_thickness_coupling_k2_percent": null, "largest_shear_thickness_coupling_k2_percent": null, "largest_clamped_film_e31f_C_per_m2": null, "largest_harvesting_figure_GPa": null, "e_C_per_m2": null, "d_pC_per_N": null}, "ground_state": {"method": "r²SCAN", "program": "dft", "energy_above_hull_meV_per_atom": 99, "magnetic_order": "ferrimagnetic", "kind_of_order_is_decided_in_this_method": false}, "notes_on_the_results": {"notes": ["In r²SCAN the gap is under 0.3 eV, so the crystal was relaxed again in PBEsol+U, with a U of 3.5 eV on Ru. These results are for that crystal, and the structure that is given is the one from which it began. The new cell is 1.5% smaller, and its gap on the k-mesh is 0.25 eV. Part of any difference from a crystal whose values are in another functional is then the functional's.", "The numbers that follow are only as calculated, and are too unsure to count as results. In PBEsol+U the least direct gap is only 0.28 eV, under our limit of 0.3 eV, below which the response to a field may not be converged.", "Piezoelectric stress coefficients, with x along a and y in the plane of a and b: e₁₁ = −0.01, e₁₄ = −0.04, e₁₅ = −0.11, e₂₂ = −0.07, e₃₁ = −0.02 and e₃₃ = 1.11 C/m². Strain coefficients, for a free crystal, as calculated but too unsure to count: d₁₁ = 0.2, d₁₄ = −1.3, d₁₅ = −4.1, d₂₂ = −1.5, d₃₁ = −56.2 and d₃₃ = 188 pC/N.", "Elastic constants, with the atoms free and no field: C₁₁ = 82.4, C₁₂ = 33.3, C₁₃ = 34.5, C₃₃ = 26.5, C₄₄ = 28.2, C₁₄ = 3.0 and C₁₅ = 2.8 GPa.", "The longitudinal e is largest in size along c, at +1.11 C/m². Of that, +0.20 comes from the electrons with the atoms held, and +0.91 from the atoms' shifts, to which the vibration at 62 cm⁻¹ (58% Ba, 23% Ru and 19% O, by kinetic energy) gives +1.05.", "A plate's most nearly longitudinal thickness vibration has a coupling k² of up to 20.1%, with the plate's normal along c. Along it, the static permittivity with the cell held is 20.8, and the stiffness against stretching is 26 GPa. A shear thickness vibration's k² is too unsure to count as a result, since a small error in the forces would change it by more than a quarter.", "A clamped film's transverse coefficient e₃₁,f is too unsure to count as a result, since a small error in the forces would change it by more than a quarter.", "The strain coefficients d are too unsure to count one by one, since together they would change by more than a quarter with C₁₁, C₂₂, … C₆₆ each 1 GPa stiffer and the vibrations stiffer by their likely error. Most of that change comes from the vibrations, the lowest of which is at 52 cm⁻¹. So stiffened, the largest longitudinal d would be 105 pC/N and the largest shear coefficient would be 115 pC/N. A plate's largest voltage coefficient g is less sensitive, and is 477 mV m/N in size, with the field along c. The hydrostatic coefficient is too unsure to count as a result, since a small error in the forces would change it by more than a quarter. The least principal strain coefficient for a field along the polar axis is too unsure to count as a result, since a small error in the forces would change it by more than a quarter.", "Those oversensitive figures came out as follows: the shear k² 29.8%, e₃₁,f 1.82 C/m², e₃₁,f²/ε 13.6 GPa, the largest longitudinal d 188.1 pC/N, the largest shear coefficient 189.7 pC/N, the hydrostatic coefficient 75.6 pC/N and the least principal strain coefficient −60.2 pC/N.", "The crystal has no gap in r²SCAN, and a separate run found one of 0.35 eV in HSE06.", "The remaining notes are on the crystal's structure and ground state.", "A distortion to a lower symmetry strains the crystal by up to 0.6% and shifts atoms by up to 0.08 Å, which is averaged out in the structure that is given.", "The ground state's Fermi level lies about 0.1 eV above a gap of about 0.5 eV, with 1 electron between them for every 23 atoms, and about 0.5 eV below a gap of about 0.3 eV, with 3 holes between them for every 23 atoms.", "The ground state leaves out spin–orbit coupling, which is strong on Ru, and can change or remove the moments, and with them the order and any gap."]}, "run_times": {"this_property": ["PBEsol+U single point, 5 runs (spin-polarised): from 58 s (23 atoms, 96 k-points) to 2.4 min (46 atoms, 3×3×3 k-mesh) on 16 vCPUs (AMD EPYC), summing to 9.2 min.", "PBEsol+U search for the lowest filling of the orbitals (46 atoms, 4 k-points, spin-polarised, light settings): 5.7 min on 4 vCPUs (AMD EPYC).", "PBEsol+U single point, 5 runs (46 atoms, 3×3×3 k-mesh, spin-polarised): 2.8 to 3.0 min each on 16 vCPUs (AMD EPYC), summing to 15 min.", "PBEsol+U relaxation (46 atoms, 48 k-points, spin-polarised, 10 steps): 6.1 min on 16 vCPUs (AMD EPYC).", "PBEsol+U single point with band energies, 2 runs (23 atoms, 96 k-points, spin-polarised): 92 s (bands at 90 k-points) and 2.2 min (bands at 186 k-points) on 16 vCPUs (AMD EPYC).", "PBEsol+U DFPT Γ-point phonons, permittivity and Born charges with their ground state (23 atoms, 96 k-points, 96-point k-mesh for the field's response in a reduced basis, spin-polarised): 2.4 h on 32 vCPUs (AMD EPYC).", "PBEsol+U single point with Berry-phase polarisation, 13 runs (23 atoms, 225 k-points, spin-polarised): 6.6 to 9.1 min each on 16 vCPUs (AMD EPYC), summing to 98 min.", "Together these used 112 vCPU-hours."]}}